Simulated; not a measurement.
{"formula": "Ba2SmInTe5", "space_group": "Cmc2_1", "property": "the gap and the moments in a hybrid functional", "method": {"name": "a hybrid functional, starting from the crystal as relaxed in r²SCAN+rVV10", "program": "dft", "settings": {"hybrid": "r2SCAN0"}, "run_in": "r²SCAN0", "as_run": ["The DFT code calculated the crystal as relaxed in r²SCAN+rVV10, with no atom moved, in r²SCAN0, which has 25% exact exchange at every range, with the rest of exchange and correlation from r²SCAN."], "in_general": "Bands and any moments are made self-consistent in the hybrid from the ground state's magnetic order, with atoms held and without spin–orbit coupling. The less a crystal screens, the more exact exchange it needs. In our tests against 125 nonmagnetic solids' measured gaps, HSE06 was mostly nearer where PBE0 gave under 5 eV, which averaged 0.5 too wide. PBE0 was nearer above. Beyond 6.5 eV both fell short. The DFT code gives the levels and the moments, and our own scripts find the band edges among them.", "caveats": ["The 4f electrons of Sm are held in the core, so these bands lack their levels, some of which may really lie inside a gap.", "Spin–orbit coupling, which is left out, may narrow this gap. In our tests on 257 tellurides, pooled over methods from PBE and r²SCAN to hybrids and G₀W₀, it took 0.2 eV off the gap in the median, and up to 0.6.", "Our PAW files hold the 4f electrons of Sm in the core, as those of a trivalent ion, so its 4f moments and levels are left out unless a method treats that shell by name."]}, "notes": ["The DFT code calculated the crystal as relaxed in r²SCAN+rVV10, with no atom moved, in r²SCAN0, which has 25% exact exchange at every range, with the rest of exchange and correlation from r²SCAN.", "The 4f electrons of Sm are held in the core, so these bands lack their levels, some of which may really lie inside a gap."], "structure": {"cell": {"a": 4.571, "b": 20.313, "c": 14.19}, "sites": [["Ba", "4a", 0, 0.1186, 0], ["Ba", "4a", 0, 0.1292, 0.3657], ["Sm", "4a", 0, 0.2091, 0.6646], ["In", "4a", 0, 0.4437, 0.2482], ["Te", "4a", 0, 0.0474, 0.6315], ["Te", "4a", 0, 0.2923, 0.018], ["Te", "4a", 0, 0.3107, 0.3204], ["Te", "4a", 0, 0.358, 0.6808], ["Te", "4a", 0, 0.4959, 0.9205]], "relaxed_in": "r²SCAN+rVV10", "starting_structure": "a measured one from the Crystallography Open Database"}, "values": {"band_gap_by_r²SCAN0_in_eV": 2.19}, "notes_on_the_results": {"notes": ["Band gap (r²SCAN0): 2.19 eV, direct, at Γ. Spin–orbit coupling, which is left out, may narrow this gap. In our tests on 257 tellurides, pooled over methods from PBE and r²SCAN to hybrids and G₀W₀, it took 0.2 eV off the gap in the median, and up to 0.6. r²SCAN+rVV10's own gap is 1.01 eV, and direct."]}, "run_times": {"this_calculation": ["r²SCAN0 single point with band energies (18 atoms, 24 k-points, bands at 2 k-points): 4.5 min on 32 vCPUs (AMD EPYC)."]}}